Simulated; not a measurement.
{"formula": "CuCoP2O7", "space_group": "P1", "property": "electronic permittivity and Born charges", "method": {"name": "HSE06 perturbation theory, with the ions held, on the structure from r²SCAN+U (U = 2.3 eV on Co), in its magnetic order", "program": "dft", "known_error": "In our tests of HSE06 on 15 magnetic insulators, beside four in which it gave no value or didn't finish, the electronic permittivity was typically 6% from the measured one, and no crystal's mean error was much over 10%, except in two compounds of Eu, whose values were 20 and 51% too high."}, "notes": ["The indices and the reflectance, at normal incidence, hold well below the gap and above the vibrations, and the polarisability is by Clausius and Mossotti's relation. A single permittivity is a mean over directions, and the single index and the reflectance follow from the mean electronic permittivity. The principal indices are listed lowest first, and the birefringence is their spread.", "Tensors have x along a and y in the plane of a and b, and a Born tensor is that of the atom at its site's listed position, with a row for each direction of the field. An element's sites are numbered in the structure's order.", "The structure's stability wasn't tested in HSE06.", "The remaining notes are on the crystal's structure and ground state.", "r²SCAN binds monovalent Cu in oxides too weakly against divalent Cu and the metal, by about 0.1 eV for each Cu atom in our test against measurement. So it makes Cu₂O unstable against CuO and Cu, though the real one is stable.", "r²SCAN+U can choose the wrong magnetic order, or give one to a crystal that really has none.", "With a U, an order of the d orbitals can distort a crystal far more than it really does."], "caution": "Some of these results are doubtful; see the notes after them.", "structure": {"cell": {"a": 4.555, "b": 5.231, "c": 5.411, "alpha": 101.29, "beta": 100.87, "gamma": 101.12}, "sites": [["Cu", "1a", 0, 0, 0], ["Co", "1a", 0.9897, 0.6456, 0.4066], ["P", "1a", 0.4231, 0.5123, 0.895], ["P", "1a", 0.6038, 0.1, 0.4763], ["O", "1a", 0.2399, 0.6717, 0.7521], ["O", "1a", 0.243, 0.3541, 0.0467], ["O", "1a", 0.2905, 0.9322, 0.3093], ["O", "1a", 0.5323, 0.3089, 0.6952], ["O", "1a", 0.7277, 0.6955, 0.0681], ["O", "1a", 0.7874, 0.932, 0.6183], ["O", "1a", 0.7883, 0.2535, 0.3249]], "relaxed_in": "r²SCAN+U (U = 2.3 eV on Co)", "starting_structure": "a calculated one from the Materials Project"}, "values": {"electronic_permittivity": 3.11, "refractive_index": 1.76, "principal_refractive_indices": [1.708, 1.784, 1.794], "birefringence": 0.086, "reflectance_below_the_gap": 0.076, "electronic_polarisability_Å3_per_formula_unit": 11.9, "electronic_permittivity_tensor": [[3.03, 0.09, 0.1], [0.09, 3.16, -0.07], [0.1, -0.07, 3.12]], "born_charges_e": [{"site": "Cu", "mean": 2.33, "tensor": [[2.14, 0.24, 0.14], [0.21, 2.45, -0.14], [0.11, -0.15, 2.41]]}, {"site": "Co", "mean": 2.38, "tensor": [[2.09, 0.09, 0.17], [0.01, 2.53, -0.14], [0.13, -0.1, 2.51]]}, {"site": "P1", "mean": 4.08, "tensor": [[4.19, -0.13, -0.08], [0.13, 4.11, 0.16], [-0.04, 0.21, 3.94]]}, {"site": "P2", "mean": 3.98, "tensor": [[4.17, -0.06, -0.07], [-0.06, 3.84, 0.11], [0.12, 0.16, 3.95]]}, {"site": "O1", "mean": -1.75, "tensor": [[-1.73, 0.58, -0.56], [0.51, -1.69, 0.46], [-0.48, 0.41, -1.84]]}, {"site": "O2", "mean": -1.74, "tensor": [[-1.58, -0.65, 0.37], [-0.69, -2.22, 0.4], [0.34, 0.33, -1.41]]}, {"site": "O3", "mean": -1.84, "tensor": [[-2.09, -0.46, -0.65], [-0.48, -1.58, -0.08], [-0.71, -0.21, -1.86]]}, {"site": "O4", "mean": -2.07, "tensor": [[-1.96, 0.82, 1.13], [0.84, -1.8, -1.09], [1.15, -1.08, -2.44]]}, {"site": "O5", "mean": -1.83, "tensor": [[-1.88, -0.57, -0.54], [-0.67, -1.8, -0.27], [-0.6, -0.19, -1.82]]}, {"site": "O6", "mean": -1.79, "tensor": [[-1.72, 0.67, -0.34], [0.64, -1.73, 0.36], [-0.38, 0.35, -1.93]]}, {"site": "O7", "mean": -1.74, "tensor": [[-1.61, -0.53, 0.43], [-0.44, -2.1, 0.22], [0.36, 0.27, -1.51]]}]}, "ground_state": {"method": "r²SCAN+U", "program": "dft", "energy_above_hull_meV_per_atom": 25, "magnetic_order": "antiferromagnetic"}, "notes_on_the_results": {"notes": ["Where the gap without exact exchange is narrow or closed, as it is here, HSE06's electronic permittivity can be far off.", "The remaining notes are on the crystal's structure and ground state.", "The crystal's relaxation began in space group C2 with 11 atoms in the primitive cell, and didn't keep that symmetry.", "The crystal lies 25 meV per atom above another structure of this formula, one built by analogy with a form of ZnCoP₂O₇, in space group P2_1/c.", "The crystal has moments on Cu, which has no U, and in our tests on such compounds the gap in r²SCAN+U was typically a third of HSE06's."]}, "run_times": {"this_property": ["HSE06 single point (22 atoms, 40 k-points, spin-polarised): 15 min on 16 vCPUs (AMD EPYC).", "HSE06 DFPT permittivity and Born charges with their ground state (22 atoms, 40 k-points, spin-polarised): 44 min on 32 vCPUs (AMD EPYC).", "Together these used 28 vCPU-hours."]}}